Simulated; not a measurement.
{"property": "how strain changes a point defect's energies", "host": "fluorite-type NiSi2", "formula": "NiSi2", "defect": "In on a site of Ni", "symbol": "In_Ni", "method": "Plane-wave PAW DFT, in a supercell of 96 sites with 6×6×6 k-points, Methfessel–Paxton smearing of 0.2 eV and the defect's own symmetry, at 0 K and without vibrations, dispersion or spin–orbit coupling. It started on that site and was rattled and relaxed, and no other site was searched. PBEsol relaxed the atoms to 0.005 eV/Å without strain, and to 0.01 at each strain of the series. r²SCAN and RPBE each moved the atoms again, without strain. Each method has its own lattice and elastic constants, and its cutoff's middle is 390 eV in PBEsol, 570 eV in r²SCAN and 390 eV in RPBE. Each relaxed cell was searched for lower electronic states of that symmetry. A strained one starts from the unstrained structure and magnetic order, so another form may come lower under strain. Dipoles come from the stress less the perfect supercell's, averaged over the defect's own symmetry.", "known_error": "On about 4×4×4 k-points the main method (PBEsol, or RPBE in Fe, Co and Ni) missed 63 measured volumes of solutes and vacancies in elemental metals by just over 25% of their mean size on average, with every clear sign right, which narrowly fails a mark that was set beforehand. It was worst in iron and for both vacancies that were checked, whose contractions came out about twice the measured ones. No compound was checked. The series' departures from straight lines depend on the k-mesh, and are unsure.", "definitions": "Strain and stress are positive in tension. The conventional cell's a lies along x and its b in the plane of x and y, and tensors are listed as xx, yy, zz, yz, xz and xy. The elastic dipole is minus the formation energy's slope in the strain, with the atoms' chemical potentials fixed. The relaxation volume is that energy's slope in the pressure, where 1 Å³ is 6.24 meV/GPa. It's the crystal's change of volume at a fixed number of sites. An atom's listed neighbours are only its nearest, and may leave out bonds that are over about a tenth longer. Under biaxial strain the crystal is a film on the named plane with a free face, and under uniaxial stress a bar along the named direction with free sides, both by linear elasticity.", "notes": [], "host_crystal": {"space_group": "Fm-3m", "a_b_c_Å": {"PBEsol": [5.39, 5.39, 5.39], "r²SCAN": [5.386, 5.386, 5.386], "RPBE": [5.479, 5.479, 5.479]}, "volume_per_atom_Å3": {"PBEsol": 13.05, "r²SCAN": 13.02, "RPBE": 13.7}, "bulk_modulus_GPa": {"PBEsol": 160, "r²SCAN": 162, "RPBE": 138}, "elastic_constants_in_PBEsol_GPa": {"C11": 198, "C12": 141, "C44": 81}}, "structure_in_PBEsol": {"point_group_within_0.04_Å": "m-3m", "in_words": "One In has 8 Si at 2.59 Å, and lies on a site of Ni, which in the perfect crystal has 8 neighbours at a mean 2.33 Å.", "nearest_atoms_Å": ["In 0.00 0.00 0.00", "Si 1.50 1.50 1.50", "Si -1.50 1.50 -1.50", "Si -1.50 -1.50 1.50", "Si -1.50 -1.50 -1.50", "Si 1.50 1.50 -1.50", "Si 1.50 -1.50 1.50", "Si 1.50 -1.50 -1.50", "Si -1.50 1.50 1.50"]}, "Bader_charges_and_volumes_in_PBEsol": "In +0.09 e and 17.2 Å³; the perfect host's Ni -0.98 e and 13.4 Å³; the perfect host's Si +0.49 e and 12.9 Å³", "elastic_dipole_eV": {"PBEsol": [25.1, 25.1, 25.1, 0.0, 0.0, 0.0], "r²SCAN": [27.3, 27.3, 27.3, 0.0, 0.0, 0.0], "RPBE": [23.5, 23.5, 23.5, 0.0, 0.0, 0.0]}, "relaxation_volume_Å3": {"PBEsol": 25.1, "r²SCAN": 27.0, "RPBE": 27.4}, "slopes_of_the_formation_energy": {"meV_per_%_of_biaxial_strain": {"(0 0 1)": {"PBEsol": -144, "r²SCAN": -167, "RPBE": -137}}, "meV_per_%_of_strain_under_uniaxial_stress": {"[1 0 0]": {"PBEsol": -42, "r²SCAN": -49, "RPBE": -40}}}, "agreement_of_the_methods": "Each of the defect's volumes and slopes has 3 methods. Of the 3 that aren't close to zero, they agree on every sign, and their range is a median 18% of the largest size.", "series_in_PBEsol": {"hydrostatic_pressure": {"volume_change_%": [-1.5, 0.0, 1.5], "pressure_GPa": [2.49, 0.0, -2.32], "defect": {"change_in_formation_energy_meV": [382, 0, -371], "mean_distance_from_In_to_its_8_nearest_Si_Å": [2.577, 2.594, 2.61]}}, "biaxial_strain_on_(0 0 1)": {"strain_%": [-2.0, -1.0, 0.0, 1.0, 2.0], "stress_GPa": [-3.0, -1.44, 0.0, 1.37, 2.76], "volume_change_per_unit_strain": 0.57, "defect": {"change_in_formation_energy_meV": [275, 148, 0, -119, -216], "mean_distance_from_In_to_its_8_nearest_Si_Å": [2.581, 2.587, 2.594, 2.6, 2.607]}}, "uniaxial_stress_along_[1 0 0]": {"strain_%": [-1.0, 0.0, 1.0], "stress_GPa": [-0.8, 0.0, 0.81], "volume_change_per_unit_strain": 0.17, "defect": {"change_in_formation_energy_meV": [50, 0, -39], "mean_distance_from_In_to_its_8_nearest_Si_Å": [2.592, 2.594, 2.595]}}}, "run_times": ["PBEsol relaxation, in the DFT code (96 atoms): 33 s on 16 vCPUs (Intel Xeon).", "PBEsol relaxation and search for lower states of the perfect supercell, in the DFT code (96 atoms): 55 s on 16 vCPUs (AMD EPYC).", "PBEsol relaxation and search for lower states, in the DFT code (96 atoms): 104 s on 16 vCPUs (Intel Xeon).", "PBEsol relaxations and searches for lower states under strain of the perfect supercell, in the DFT code, 3 runs (96 atoms): 97 to 246 s each on 16 vCPUs (AMD EPYC).", "PBEsol relaxations and searches for lower states under strain, in the DFT code, 3 runs (96 atoms): 272 to 440 s each on 16 vCPUs (AMD EPYC, Intel Xeon).", "r²SCAN relaxation and search for lower states of the perfect supercell, in the DFT code (96 atoms): 91 s on 16 vCPUs (AMD EPYC).", "r²SCAN relaxation and search for lower states, in the DFT code (96 atoms): 207 s on 16 vCPUs (Intel Xeon).", "RPBE relaxation and search for lower states of the perfect supercell, in the DFT code (96 atoms): 55 s on 16 vCPUs (AMD EPYC).", "RPBE relaxation and search for lower states, in the DFT code (96 atoms): 105 s on 16 vCPUs (Intel Xeon)."]}